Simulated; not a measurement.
{"step": "Ir(CH2CHCH2)(CO)2* → Ir(CH2CHCH2)(CO)* + CO*", "face": "Ir(211)", "about": "Part of a network of reactions for the thermal atomic layer deposition of Ir on itself. The slab was cut from the crystal at rev-vdW-DF2's lattice (a = 3.859 Å), and is 8.5 Å thick, with its lowest 50% of atoms held. It has (111) terraces three atoms wide, between (100) steps. In rev-vdW-DF2's tests of this slab with Cl, CO and an adatom, a finer k-mesh than the energies' moved an energy of adsorption by up to 0.008 eV (0.4%), a wider cell (where the site was the same) by 0.009 eV (0.5%), and more held layers by 0.02 eV (1.2%), where the percentages are of those energies' mean size.", "method": "Plane-wave PAW DFT in our DFT code. rev-vdW-DF2 made the structures and vibrations, from starts that learned potentials proposed, and r²SCAN+rVV10, optB88-vdW and RPBE are single points on those structures. optB88-vdW is close kin to rev-vdW-DF2, so their agreement shows little, and RPBE has no dispersion, so it binds large fragments too weakly. A star marks what is adsorbed. Each fragment is alone in its cell on a clean face, where a film that grows is crowded and rough. Energies are electronic, with no zero-point energy unless they say so. The slab is Ir72, with its lowest 36 atoms held, in a cell of 1.09 nm² by 25 Å, with a dipole correction. Its k-mesh is 2×2 shifted for structures and 3×3 shifted for energies, which are extrapolated from a Gaussian smearing of 0.2 eV. Each energy had a search for lower electronic states. rev-vdW-DF2's also tested for a magnet, and the other methods have spin only where it found one. Wavenumbers are with the slab held still, so by the reduced mass the stretch of a bond to one of its atoms is too low, by up to about half where that atom is much the lighter. Reactants and products are each at their lowest found, and apart, from runs that aren't among those timed here. Atoms count as bonded within 1.22 times the sum of their covalent radii plus 0.1 Å, and hollows of different stacking aren't told apart.", "search": "The learned potential PET-MAD began 18 scans and 40 guesses with the bonds half made, and refined the lowest, which it also tried at 24 other places. Another learned potential climbed from 32 copies of the lowest tops. DFT tried 2 of the lowest paths, and a lower one may exist. Moves between sites and conformers are taken to be faster than the step. One calculator jumped between all these structures, which is the likely cause of any warning on its trajectory's energy.", "known_errors": ["Against 15 barriers of small molecules on Ru, Rh, Ir and NiAl, derived from measurements (three are those of functionals that match molecular beams, one of them RPBE), the mean absolute error was 0.41 eV (46% of the mean size) in rev-vdW-DF2, 0.50 (55%) in r²SCAN+rVV10, 0.35 (39%) in optB88-vdW and 0.16 (18%) in RPBE. On average rev-vdW-DF2 put the 7 from the gas 0.56 eV (77%) too low, the 5 splittings on the surface 0.29 eV (31%) too low and the 3 recombinations 0.28 eV (22%) too high. In rev-vdW-DF2, 29 differences between them of over 0.2 eV (0.87 on average) were 58% off, and 86% had the right sign. So rev-vdW-DF2 missed our pass mark (0.2 eV and 25%, with differences under 50% off and 85% right in sign). RPBE met it. Trends between faces are barely tested. No measured case had a halogen, a precursor or a large ligand, or was on Mo or a silicide.", "In all 26 whole reactions that were checked against tabulated enthalpies (of metal halides, carbonyls and RuO₄), all four methods put the way from the gaseous precursor to the film too far uphill, by a mean 1.6 to 1.9 eV a molecule (47% to 57% of the mean size). Their spread doesn't show this error, and how it's shared among the steps is unknown.", "A random 162 steps were searched again on PET-MAD alone, about three times as hard and from another seed. In rev-vdW-DF2 its top was over 0.1 eV lower (about 14% of a typical barrier) in 24, and that much higher in 11. Only 10 of the lower ones were converged saddles that lead to the products, and those were at most 0.5 eV lower.", "As a test of the program alone, VASP made r²SCAN+rVV10 single points on the same structures for 1099 steps of smaller fragments without spin. Its barriers differed from our DFT code's by a mean 0.004 eV (0.6% of their mean size), and by at most 0.03."], "outcome": "The top is a saddle that was converged on DFT's forces, with a negative curvature along its mode. DFT relaxations from its two sides gave the structures before and after it. Those could stop at 0.05 eV/Å, so either may be a shelf and no true minimum.", "top_above_the_reactants_eV": {"rev-vdW-DF2": 0.04, "r²SCAN+rVV10": 0.05, "optB88-vdW": 0.03, "RPBE": 0.03, "range": "0.02 eV, of values near zero (0.02 eV without RPBE)"}, "reaction_energy_eV": {"rev-vdW-DF2": -0.65, "r²SCAN+rVV10": -0.71, "optB88-vdW": -0.68, "RPBE": -0.87, "range": "0.22 eV, 30% of their mean size (0.06 eV without RPBE)", "signs": "agree"}, "rates": {"about": "By transition-state theory, at kT/h over the highest in free energy of the top and the two sides, with no tunnelling, diffusion or count of equivalent paths. Where two fragments meet, a constant is per site, and is to be multiplied by both coverages. The adsorbate's atoms vibrate harmonically on a rigid slab, with imaginary modes and those under 50 cm⁻¹ raised to that, which understates the entropy of what is loosely bound.", "°C": [200, 300, 400], "forward": {"rev-vdW-DF2_zero_point_change_to_the_top_eV": -0.02, "rev-vdW-DF2_prefactor_over_the_top_at_300_°C_per_s": "5.5e+12", "log10_rate_constant_per_s": {"rev-vdW-DF2": [12.4, 12.5, 12.6], "r²SCAN+rVV10": [12.4, 12.5, 12.5], "optB88-vdW": [12.6, 12.7, 12.7], "RPBE": [12.6, 12.7, 12.7], "range": [0.2, 0.2, 0.2], "range_without_RPBE": [0.2, 0.2, 0.2]}}, "backward": {"rev-vdW-DF2_zero_point_change_to_the_top_eV": -0.01, "rev-vdW-DF2_prefactor_over_the_top_at_300_°C_per_s": "9.6e+11", "log10_rate_constant_per_s": {"rev-vdW-DF2": [4.7, 6.0, 6.9], "r²SCAN+rVV10": [4.0, 5.4, 6.4], "optB88-vdW": [4.6, 5.9, 6.8], "RPBE": [2.6, 4.2, 5.4], "range": [2.1, 1.8, 1.5], "range_without_RPBE": [0.7, 0.6, 0.5]}}}, "in_rev-vdW-DF2": {"apart": {"Ir(CH2CHCH2)(CO)2*": "Ir to 5 Ir; C to 1 Ir (×3)", "Ir(CH2CHCH2)(CO)*": "Ir to 5 Ir; C to 1 Ir (×2)", "CO*": "C to 1 Ir"}, "along_the_path": {"before": {"eV_against_the_top_on_the_structures_mesh": -0.04, "parting_Ir1–C10_Å": 2.04, "bonded": "Ir to 5 Ir; C to 1 Ir (×3)"}, "top": {"eV_against_the_top_on_the_structures_mesh": 0.0, "parting_Ir1–C10_Å": 2.28, "bonded": "Ir to 5 Ir; C to 1 Ir (×3)"}, "after": {"eV_against_the_top_on_the_structures_mesh": -0.41, "parting_Ir1–C10_Å": 3.34, "bonded": "Ir to 5 Ir; C to 1 Ir (×3)"}}, "at_the_top": {"bonds_to_the_slab_Å": {"Ir1–Ir(s)": [2.71, 2.72, 2.73, 2.76, 2.83], "C2–Ir(s)": [2.09], "C5–Ir(s)": [2.21], "C10–Ir(s)": [1.94]}, "own_bonds_Å": {"C2–C5": 1.48, "Ir1–C7": 2.14, "C5–C7": 1.48, "Ir1–C10": 2.28, "C10–O11": 1.18, "Ir1–C12": 1.86, "C12–O13": 1.16}, "bader_charge_e": -0.18, "bader_charges_e": {"Ir1": 0.33, "C2": -0.13, "C5": -0.09, "C7": -0.09, "C10": 0.83, "O11": -1.08, "C12": 0.95, "O13": -1.1}, "work_function_eV": {"clean": 5.53, "with_it": 5.41}, "d_band_centre_of_the_bonded_atoms_when_clean_eV": -2.07, "largest_move_of_a_slab_atom_Å": 0.13, "wavenumbers_cm-1": "155i 47 59 73 85 95 101 118 128 198 249 335 374 410 424 470 488 489 506 575 637 716 853 915 964 1022 1065 1099 1166 1287 1374 1397 1842 1978 2915 2930 2943 3008 3012", "structure_Å": "Ir1 0.00 0.00 0.95; C2 -3.91 1.11 1.95; H3 -4.76 0.76 2.57; H4 -3.71 2.18 2.10; C5 -2.72 0.24 2.03; H6 -2.89 -0.71 2.58; C7 -1.40 0.86 2.31; H8 -1.39 1.95 2.13; H9 -1.05 0.64 3.33; C10 -0.27 -2.03 1.96; O11 -0.31 -2.24 3.12; C12 1.37 0.28 2.17; O13 2.19 0.44 2.97; Ir(s) -1.10 0.93 -1.36; Ir(s) 1.04 -0.82 -1.42; Ir(s) 1.35 1.76 -0.65; Ir(s) -0.39 -2.61 0.12; Ir(s) -2.57 -0.81 0.09; Ir(s) -4.69 0.82 0.03"}}, "run_times": ["a search for a fragment's poses with the learned potential PET-MAD (85 atoms): 1,068 s on 16 vCPUs (AMD EPYC).", "a search for a step's saddles with the learned potential PET-MAD (85 atoms): 1,193 s on 16 vCPUs (AMD EPYC).", "rev-vdW-DF2 search for a saddle and its ends in our DFT code, with the learned potential PET-MAD choosing the steps (85 atoms): 569 s on 16 vCPUs (AMD EPYC).", "rev-vdW-DF2 relaxation of a slab in our DFT code (72 atoms): 37 s on 16 vCPUs (AMD EPYC).", "rev-vdW-DF2 single point on a slab in our DFT code, with a search for lower electronic states, 3 runs (72 to 85 atoms): 23 to 911 s each on 16 vCPUs (AMD EPYC, Intel Xeon).", "r²SCAN+rVV10 single point on a slab in our DFT code, with a search for lower electronic states, 2 runs (72 to 85 atoms): 120 to 297 s each on 16 vCPUs (AMD EPYC, Intel Xeon).", "optB88-vdW single point on a slab in our DFT code, with a search for lower electronic states, 2 runs (72 to 85 atoms): 48 to 128 s each on 16 vCPUs (AMD EPYC, Intel Xeon).", "RPBE single point on a slab in our DFT code, with a search for lower electronic states, 2 runs (72 to 85 atoms): 37 to 76 s each on 16 vCPUs (AMD EPYC, Intel Xeon).", "searches for saddles and their ends with a learned potential, and not DFT (85 atoms): 45 s on one shared H100.", "rev-vdW-DF2 force constants of an adsorbate by finite differences in our DFT code, 3 runs (85 atoms): 612 to 973 s each on 16 vCPUs (AMD EPYC, Intel Xeon)."]}